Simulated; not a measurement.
{"formula": "CuPtTaO6", "space_group": "P4_2nm", "property": "band gap", "method": {"name": "HSE06, without phonons or spin–orbit coupling, but for the values that name the coupling", "program": "dft", "known_error": "In our tests on nine magnetic oxides of copper, HSE06's gap was always wider than the measured one, by 1.4 eV on average."}, "notes": ["Whether the gap is direct is judged in the zone of the magnetic cell, which is twice as large as the crystal's primitive cell and folds its bands.", "That is with the moments along c, and is only an estimate, since a magnet's band edges may be other states in the two methods.", "The remaining notes are on the crystal's structure and ground state.", "r²SCAN binds monovalent Cu in oxides too weakly against divalent Cu and the metal, by about 0.1 eV for each Cu atom in our test against measurement. So it makes Cu₂O unstable against CuO and Cu, though the real one is stable.", "r²SCAN can choose the wrong magnetic order, or give one to a crystal that really has none."], "caution": "The crystal's structure or ground state is in some doubt; see the notes after the results.", "values": {"band_gap_eV": 1.48, "gap_type": "indirect", "least_direct_gap_eV": 1.52, "band_gap_with_spin_orbit_eV": 1.48}, "structure": {"cell": {"a": 4.608, "c": 9.173}, "sites": [["Cu", "2a", 0, 0, 0], ["Pt", "2a", 0, 0, 0.3348], ["Ta", "2a", 0, 0, 0.668], ["O", "4c", 0.1974, 0.1974, 0.5046], ["O", "4c", 0.1934, 0.1934, 0.1672], ["O", "4c", 0.1973, 0.1973, 0.8299]], "relaxed_in": "r²SCAN", "starting_structure": "a calculated one from the Alexandria database"}, "ground_state": {"method": "r²SCAN", "program": "dft", "energy_above_hull_meV_per_atom": 50, "band_gap_eV": 0.32, "band_gap_with_spin_orbit_eV": 0.31, "magnetic_order": "antiferromagnetic"}, "notes_on_the_results": {"notes": ["Spin–orbit coupling doesn't change the gap in r²SCAN on this structure, and so is taken not to change HSE06's.", "The coupling changes the ground state's gap by at most a third, and on average narrows its direct gaps by under a third of the least one, so the bands are taken not to be inverted by it.", "The remaining notes are on the crystal's structure and ground state.", "The ground state's band edges weren't searched for again with spin–orbit coupling, so its gap with that may be too wide."]}, "run_times": {"this_property": ["HSE06 single point with band energies (36 atoms, 20 k-points, bands at 7 k-points, spin-polarised): 1.8 min on 16 vCPUs (AMD EPYC)."]}}